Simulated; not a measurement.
{"formula": "V12Ni", "space_group": "R-3m", "property": "magnetic ground state among collinear orders", "method": {"name": "r²SCAN", "program": "dft", "known_error": "On metals of V to Ni other than oxides and halides in our tests, it told rightly whether a magnet has a net moment or is an antiferromagnet in 82 of 96, made strong magnets' net moments 14% too large on average, and gave moments to 13 of 22 that have no magnetic order. Its competing phases and elements may have used any of our builds. Put on one zero, their energies agreed within 0.13 meV per atom in nine of ten, but about one magnetic run in fifty ended in another state."}, "notes": ["The moments are spins alone, and a site's is that within a sphere whose radius is about 0.4 of its atom's shortest bond.", "A label such as V1 counts that element's sites, in the structure's order.", "The polarisation is averaged over about 0.1 eV.", "Moments that are too large can reverse the polarisation's sign, as they do in iron.", "In our tests r²SCAN made most magnetic metals' net moments too large, a few by over half. A weak moment can be several times too large, and even a large one may not be real."], "caution": "Some of these results are doubtful; see the notes after them.", "values": {"magnetic_order": "ferrimagnetic", "kind_of_order_is_decided_in_this_method": false, "net_moment_μB_per_formula_unit": 1.17, "magnetisation_T": 0.078, "site_moments_μB": {"V1": 1.07, "V2": 0.72, "V3": -0.83, "V4": -0.13, "Ni": 0.28}, "spin_polarisation_at_fermi_level_percent": 19, "list_of_orders": [{"order": "the ground state's order (spins opposed in none of the V3–V3 pairs at 2.28 Å, none of the V2–V2 pairs at 2.88 Å, all of the V2–V3 pairs at 2.88 Å and all of the V1–V3 pairs at 2.98 Å)", "energy_meV_per_magnetic_atom": -2.3}, {"order": "spins opposed in none of the V3–V3 pairs at 2.28 Å, none of the V2–V2 pairs at 2.88 Å, none of the V2–V3 pairs at 2.88 Å and all of the V1–V3 pairs at 2.98 Å", "energy_meV_per_magnetic_atom": 0}, {"order": "spins opposed in none of the V3–V3 pairs at 2.28 Å, all of the V2–V2 pairs at 2.88 Å, half of the V2–V3 pairs at 2.88 Å and all of the V1–V3 pairs at 2.98 Å", "energy_meV_per_magnetic_atom": 4.3}, {"order": "spins opposed in all of the V3–V3 pairs at 2.28 Å, all of the V2–V2 pairs at 2.88 Å and all of the V2–V3 pairs at 2.88 Å (0.2 to 1.3 μB on only 2/3 of the V)", "energy_meV_per_magnetic_atom": 25}]}, "structure": {"cell": {"a": 4.771, "c": 26.634}, "sites": [["V", "6c", 0, 0, 0.1668], ["V", "6c", 0, 0, 0.3495], ["V", "6c", 0, 0, 0.4572], ["V", "18h", 0.1646, 0.8354, 0.7426], ["Ni", "3a", 0, 0, 0]], "relaxed_in": "r²SCAN", "starting_structure": "a calculated one from the Open Quantum Materials Database"}, "ground_state": {"method": "r²SCAN", "program": "dft", "energy_above_hull_meV_per_atom": 99}, "notes_on_the_results": {"notes": ["By their coarse meshes of k-points, the list's energies can be several meV off.", "The magnetic order is undecided, since the lowest states are too close to rank with confidence. One of them has a net moment of 1.7 μB per formula unit, and the values are for another. Spins are parallel out to 2.75 Å, and opposed in all of the V2–V3 pairs at 2.87 Å and in none of the V2–V2 pairs at 2.89 Å.", "This is the lowest state found from 14 collinear starts. The list's distances and energies, per magnetic atom, are from rougher runs with fewer k-points, on the structure relaxed from parallel spins. With the two compared states relaxed and with the full k-points, this state lies 2.5 meV per magnetic atom below the state that parallel spins led to. Some spins of a parallel start turned over by themselves, so there is no relaxed parallel state to compare with. The list leaves out the state without moments, which lies at +36. The atoms that count as magnetic here are half of the V."]}}